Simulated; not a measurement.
{"formula": "BaZn2Sb2", "space_group": "Pnma", "property": "Seebeck coefficient against doping and temperature", "of": {"carriers": "holes"}, "method": {"name": "Boltzmann equation at a constant relaxation time, on HSE06's bands with spin–orbit coupling, as our own script fitted them to its levels and r²SCAN's", "program": "The DFT code and BoltzTraP2 26.3.1", "known_error": "In our tests on five undoped semimetals at 300 K, it had the wrong sign in two, and missed the measured coefficients by 8 to 79 μV/K, while it gave another, Fe₂VAl, a false gap of about 1 eV. In later tests with the DFT code on ScAs and WSi₂, whose bands overlap by over 1 eV, it had the right signs, and missed their small coefficients by up to 7 μV/K. In our tests on 16 doped crystals with gaps under 1 eV in r²SCAN, it missed 66 measured coefficients by 20 μV/K in the median, and nine in ten by under 70."}, "notes": ["BoltzTraP2 interpolated the bands from 255 k-points that symmetry leaves distinct, and misses further points near the edges by about 2 meV.", "The undoped values hang on the gap, and the coefficient above all on the assumption that electrons and holes have the same relaxation time.", "Each mass is that of one parabolic band with as many holes and the same conductivity or Seebeck coefficient. Those are of the holes alone, and count the undoped crystal's own among them.", "The values without an axis are for grains of all orientations side by side.", "While one sign of carrier conducts, the coefficient depends on how the relaxation time changes with energy, and not on its length. The second set of values has scattering in proportion to the density of states, which in doped crystals missed measurements by more, nearly always falling short, and sometimes had the wrong sign.", "Doping only moves the Fermi level in the static crystal's bands, which is crude at 10²¹ per cm³. Phonon drag and polarons are left out, and whether the crystal can be so doped or so heated isn't calculated."], "caution": "Some of these results are doubtful; see the notes after them.", "values": {"net_doping_per_cm3": [1e+18, 1e+19, 1e+20, 1e+21], "seebeck_coefficient_microvolt_per_K": {"300 K": [-12, 121, 57, null], "600 K": [-48, 14, 110, null], "900 K": [-55, -27, 124, null]}, "seebeck_coefficient_with_scattering_by_density_of_states_microvolt_per_K": {"300 K": [10, 87, 18, null], "600 K": [-43, -7, 42, null], "900 K": [-53, -40, 39, null]}, "seebeck_coefficient_by_axis_microvolt_per_K": {"a": {"300 K": [158, 151, 47, null], "600 K": [124, 145, 98, null], "900 K": [116, 130, 136, null]}, "b": {"300 K": [-147, 54, 60, null], "600 K": [-161, -118, 105, null], "900 K": [-161, -145, 70, null]}, "c": {"300 K": [41, 152, 73, null], "600 K": [33, 96, 138, null], "900 K": [44, 75, 168, null]}}, "conductivity_over_relaxation_time_1e18_per_ohm_m_s": {"300 K": [0.59, 0.95, 5.9, null], "600 K": [2.0, 2.0, 5.7, null], "900 K": [4.0, 3.9, 6.0, null]}, "conductivity_over_relaxation_time_by_axis_1e18_per_ohm_m_s": {"a": {"300 K": [0.63, 1.5, 8.8, null], "600 K": [1.7, 2.2, 8.0, null], "900 K": [3.0, 3.3, 7.7, null]}, "b": {"300 K": [0.88, 0.88, 4.6, null], "600 K": [3.3, 2.8, 4.7, null], "900 K": [6.9, 6.2, 5.7, null]}, "c": {"300 K": [0.26, 0.48, 4.2, null], "600 K": [0.97, 1.1, 4.3, null], "900 K": [2.1, 2.1, 4.7, null]}}, "undoped_seebeck_coefficient_microvolt_per_K": {"300 K": -42, "600 K": -55, "900 K": -58}, "undoped_seebeck_coefficient_with_scattering_by_density_of_states_microvolt_per_K": {"300 K": -13, "600 K": -47, "900 K": -54}, "undoped_seebeck_coefficient_by_axis_microvolt_per_K": {"a": {"300 K": 146, "600 K": 121, "900 K": 114}, "b": {"300 K": -169, "600 K": -164, "900 K": -162}, "c": {"300 K": 9, "600 K": 25, "900 K": 40}}, "undoped_conductivity_over_relaxation_time_1e18_per_ohm_m_s": {"300 K": 0.59, "600 K": 2.0, "900 K": 4.0}, "undoped_conductivity_over_relaxation_time_by_axis_1e18_per_ohm_m_s": {"a": {"300 K": 0.57, "600 K": 1.7, "900 K": 3.0}, "b": {"300 K": 0.95, "600 K": 3.4, "900 K": 7.0}, "c": {"300 K": 0.25, "600 K": 0.97, "900 K": 2.1}}, "undoped_carriers_of_each_sign_per_cm3": {"300 K": 3.1e+18, "600 K": 1.2e+19, "900 K": 2.6e+19}, "fermi_level_below_the_valence_band_top_eV": {"300 K": [-0.01, 0.02, 0.17, null], "600 K": [-0.02, 0.01, 0.15, null], "900 K": [-0.02, 0.0, 0.12, null]}, "conductivity_mass_in_electron_masses": {"300 K": [0.33, 0.34, 0.48, null], "600 K": [0.41, 0.42, 0.5, null], "900 K": [0.48, 0.48, 0.53, null]}, "seebeck_mass_in_electron_masses": {"300 K": [0.36, 0.34, 0.41, null], "600 K": [0.39, 0.39, 0.47, null], "900 K": [0.46, 0.47, 0.53, null]}, "highest_power_factor_over_relaxation_time_1e10_W_per_m_K2_s": {"300 K": 3.2, "600 K": 10, "900 K": 19}, "doping_at_that_power_factor_per_cm3": {"300 K": 4e+20, "600 K": 4e+20, "900 K": 4e+20}, "seebeck_coefficient_at_that_power_factor_microvolt_per_K": {"300 K": 43, "600 K": 73, "900 K": 98}, "with_a_coefficient_of_at_least_100_microvolt_per_K": {"highest_power_factor_over_relaxation_time_1e10_W_per_m_K2_s": {"300 K": 2.1, "600 K": 7.9, "900 K": 19}, "doping_at_that_power_factor_per_cm3": {"300 K": 3e+19, "600 K": 1e+20, "900 K": 4e+20}, "seebeck_coefficient_at_that_power_factor_microvolt_per_K": {"300 K": 101, "600 K": 101, "900 K": 102}}, "gap_of_these_bands_eV": 0.05}, "structure": {"cell": {"a": 10.523, "b": 4.495, "c": 11.578}, "sites": [["Ba", "4c", 0.2452, 0.25, 0.1775], ["Zn", "4c", 0.0516, 0.25, 0.8801], ["Zn", "4c", 0.0975, 0.25, 0.4513], ["Sb", "4c", 0.3501, 0.25, 0.4628], ["Sb", "4c", 0.476, 0.25, 0.8385]], "relaxed_in": "r²SCAN+rVV10", "starting_structure": "a calculated one from the Materials Project"}, "ground_state": {"method": "r²SCAN+rVV10", "program": "dft", "energy_above_hull_meV_per_atom": 0, "magnetic_order": "none"}, "notes_on_the_results": {"notes": ["The bands are r²SCAN's, corrected by a fit to HSE06's own levels at 48 k-points. Near the edges the fit misses a point that is left out of it by about 17 meV, on average.", "The bands have a gap of 0.05 eV, against an overlap of 0.02 eV in r²SCAN with spin–orbit coupling. A narrow gap or an overlap can change much with the method, and these results with it. HSE06 was made self-consistent on a thin k-mesh, which can widen a narrow gap by about 0.05 eV.", "Within 0.3 eV of their top, the valence bands have maxima at Γ (one valley) and at Γ (one valley, 0.25 eV lower).", "The undoped crystal's own electrons and holes change the coefficient by 10 μV/K or more up to 10¹⁹ per cm³ at 300 K, up to 10¹⁹ at 600 K and up to 10²⁰ at 900 K, and the second set's often at heavier doping and lower temperature too. Those values, of which some even have their sign reversed, hang on the gap, and on giving electrons and holes the same relaxation time.", "A null Seebeck coefficient at one doping is where the Fermi level would lie over 0.5 eV beyond the gap, which wasn't calculated.", "The highest power factor is sought among the dopings of 10¹⁷ to 10²¹ per cm³ that give the coefficient the carriers' own sign, and leave the Fermi level within 0.5 eV of the gap. At 300, 600 and 900 K its coefficient is under 100 μV/K in size, so the carriers' own conduction of heat would leave a poor thermoelectric.", "The remaining notes are on the crystal's structure and ground state.", "Learned potentials relaxed some other structures of this formula and put them higher, and DFT didn't calculate them, so one may still be lower.", "In r²SCAN+rVV10, a gap as narrow as this crystal's is often half the real one, or less."]}, "run_times": {"this_property": ["r²SCAN single point (20 atoms, 20 k-points): 18 s on 4 vCPUs (AMD EPYC).", "r²SCAN single point (20 atoms, 192 k-points): 21 s on 16 vCPUs (AMD EPYC).", "r²SCAN single point with band energies, 3 runs (20 atoms, 84 k-points): from 15 s (bands at 4 k-points) to 38 s (bands at 102 k-points) on 16 vCPUs (AMD EPYC), summing to 69 s.", "r²SCAN+SOC single point with band energies, 10 runs (20 atoms, 96 k-points): from 47 s (bands at 9 k-points) to 1.7 min (bands at 55 k-points) on 16 vCPUs (AMD EPYC), summing to 13 min.", "Gaussian-process model of a hybrid's correction to the bands, 4 runs: 2 s each on 4 vCPUs (AMD EPYC), summing to 8 s.", "HSE06+SOC single point with band energies, 7 runs (20 atoms, 8 k-points, bands at 6 k-points, light settings): 2.0 to 2.3 min each on 32 vCPUs (AMD EPYC), summing to 14 min.", "BoltzTraP2, band interpolation and Boltzmann transport (20 atoms, 11 bands, 255 irreducible k-points): 6 s on 4 vCPUs (AMD EPYC).", "BoltzTraP2, band interpolation and search for valleys (20 atoms, 11 bands, 255 irreducible k-points): 5 s on 4 vCPUs (AMD EPYC).", "Together these used 12 vCPU-hours."]}}